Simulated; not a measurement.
{"formula": "YAgBi2S5", "space_group": "Cmc2_1", "property": "one free layer's structure and bands, and the energy to peel it off the crystal", "method": {"name": "r²SCAN+rVV10, with HSE06 for the gap that is marked so", "program": "dft", "known_error": "In our tests its exfoliation energies lay within the wide scatter of measurements for three crystals and 35% under the one measurement for a fourth, the gaps of 11 monolayers were on average a fifth narrower than tunnelling spectra give on a substrate (which itself narrows them), and the ionisation energies of three dichalcogenides were within 0.15 eV of the usual values on a substrate, so that with the narrow gaps their affinities came out 0.4 to 0.6 eV too large, while wide-gap BN's ionisation energy was 1.5 eV too small. Those tests were all without HSE06."}, "notes": ["Energies are for each Å² that the layer has in the crystal.", "X lies along the layer's a, and Y along its b.", "The layer's other figures leave out spin–orbit coupling.", "The layer was relaxed with about 14 Å of vacuum between its images, keeping its symmetry, and wasn't tested for distortions or unstable vibrations. Its cell is converged to about 0.3% by its stress, with any steps made between relaxations in fixed cells.", "The space group and the ground state are the bulk crystal's, as are the sizes of the errors in the later notes, though their warnings about the method hold for the layer too.", "The remaining notes are on the crystal's structure and ground state.", "The ground state's two gaps alone don't show whether spin–orbit coupling has inverted the bands.", "r²SCAN+rVV10 puts Cu's and Ag's filled d levels too high, so such a compound's gap is typically 0.6 to 1.1 eV too narrow, and can close.", "With spin–orbit coupling a gap in r²SCAN+rVV10 is usually too narrow, unless the bands are inverted, so it needn't be nearer the real one than the gap without."], "caution": "Some of these results are doubtful; see the notes after them.", "values": {"exfoliation_energy_meV_per_Å2": null, "exfoliation_energy_without_relaxing_the_layer_meV_per_Å2": 115.5, "layer_band_gap_eV": null, "layer_spacing_in_the_crystal_Å": 8.62, "shortest_contact_between_layers_Å": 3.18}, "structure": {"free_layer": {"layer_group_in_its_standard_setting": "pm2_1b", "cell": {"a": 3.967, "b": 11.844, "gamma": 90.0}, "columns": ["element", "x", "y", "height_Å"], "atoms": [["Ag", 0.0, 0.1317, -0.818], ["Ag", 0.0, 0.6317, 0.818], ["Y", 0.5, 0.9194, -1.968], ["Y", 0.5, 0.4194, 1.968], ["Bi", 0.0, 0.6351, -2.591], ["Bi", 0.5, 0.3302, -2.13], ["Bi", 0.5, 0.8302, 2.13], ["Bi", 0.0, 0.1351, 2.591], ["S", 0.5, 0.7464, -3.809], ["S", 0.0, 0.3937, -3.679], ["S", 0.0, 0.0422, -2.953], ["S", 0.5, 0.5163, -0.712], ["S", 0.0, 0.7929, -0.674], ["S", 0.0, 0.2929, 0.674], ["S", 0.5, 0.0163, 0.712], ["S", 0.0, 0.5422, 2.953], ["S", 0.0, 0.8937, 3.679], ["S", 0.5, 0.2464, 3.809]], "relaxed_in": "r²SCAN+rVV10"}, "bulk_crystal": {"cell": {"a": 4.001, "b": 17.246, "c": 12.739}, "sites": [["Ag", "4a", 0, 0.0488, 0], ["Y", "4a", 0, 0.2949, 0.4636], ["Bi", "4a", 0, 0.3635, 0.7813], ["Bi", "4a", 0, 0.3932, 0.1983], ["S", "4a", 0, -0.0064, 0.1751], ["S", "4a", 0, 0.1368, 0.4231], ["S", "4a", 0, 0.1953, 0.1046], ["S", "4a", 0, 0.2141, 0.8092], ["S", "4a", 0, 0.4433, 0.3885]], "relaxed_in": "r²SCAN+rVV10", "starting_structure": "a calculated one from the Alexandria database"}}, "ground_state": {"method": "r²SCAN+rVV10", "program": "dft", "energy_above_hull_meV_per_atom": 62, "magnetic_order": "none"}, "notes_on_the_results": {"notes": ["As the free layer relaxes it breaks or forms bonds (Bi–S goes from 10.02 to 3.06 Å), so it's no longer the crystal's layer. So the relaxed layer's figures are unreliable, and none is given as a value. Its structure is given as its runs left it.", "The layer changes its shape when it's freed, with atoms moving by up to 4.5 Å.", "Where the edges lie is less sure than the gap, since other valleys may come close.", "In HSE06, by the DFT code, at the same positions and without spin–orbit coupling, the layer's gap is 2.12 eV, indirect by 0.19 eV. The crystal's gap in HSE06 is 1.50 eV.", "In the DFT code's r²SCAN+rVV10, the layer's gap is 1.28 eV with spin–orbit coupling and 1.69 eV without.", "The shortest contact between the crystal's layers is Bi–S, which may be partly a chemical bond, unlike those in the van der Waals crystals of our tests.", "The longer bonds between the layers would make the crystal count as three-dimensional if all were about 0.1 Å shorter, so calling it layered says little about how firmly the layers hold.", "The remaining notes are on the crystal's structure and ground state.", "The crystal's relaxation moved far from the starting structure."]}, "run_times": {"this_property": ["r²SCAN+rVV10 single point, 6 runs (18 atoms): from 16 s (24 k-points, cell with vacuum) to 86 s (24 k-points, spin-polarised, cell with vacuum) on 16 vCPUs, summing to 3.8 min.", "r²SCAN+rVV10 single point, 2 runs (18 atoms, cell with vacuum): 24 s (8 k-points) and 50 s (12 k-points) on 4 vCPUs.", "r²SCAN+rVV10 relaxation in a fixed cell, 8 runs (18 atoms, 24 k-points, cell with vacuum): from 29 s (6 steps) to 1.9 min (34 steps) on 16 vCPUs, summing to 5.8 min.", "r²SCAN+rVV10 single point with band energies, 6 runs (18 atoms, cell with vacuum): from 18 s (12 k-points, bands at 14 k-points) to 44 s (10 k-points, bands at 36 k-points) on 16 vCPUs (AMD EPYC), summing to 3.3 min.", "HSE06 single point with band energies (18 atoms, 6 k-points, bands at 5 k-points, cell with vacuum): 41 s on 32 vCPUs (AMD EPYC).", "HSE06 single point (18 atoms, 60 k-points): 31 s on 32 vCPUs (AMD EPYC).", "r²SCAN+rVV10+SOC single point with band energies, 2 runs (18 atoms, 8 k-points, cell with vacuum): 60 s (bands at 16 k-points) and 2.0 min (with a search for the band edges over many further k-points) on 16 vCPUs.", "Together these used 4.9 vCPU-hours."]}}